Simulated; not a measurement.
{"formula": "Ba7PS5", "space_group": "Cmcm", "property": "Bader charges", "method": {"name": "r²SCAN+rVV10, with Bader's analysis of the density", "program": "our DFT code", "known_error": "In our tests on over 100 crystals, our DFT code's and VASP's mean charges of an element differed by 0.01 e in the median, and by about 0.3 e at most, in perchlorates, where our DFT code's match a calculation with all the electrons."}, "notes": ["Sites are numbered by element in the order of the structure's list, and are given only where an element's atoms differ by 0.05 e or more.", "A Bader charge is not an oxidation state: in a salt it's usually smaller, and in an alloy it also counts how the atoms share the space.", "Our own script averages the atoms' charges, and gives any maximum of the density on a bond between two like atoms of a non-metal or metalloid to those atoms.", "Electrons between the atoms, as in an electride, count as an atom's unless the density has a maximum there.", "The remaining notes are on the crystal's structure and ground state.", "r²SCAN+rVV10 can give a metal moments that are too large, or that the real one lacks, and can choose the wrong order."], "caution": "The crystal's structure or ground state is in some doubt; see the notes after the results.", "values": {"mean_charges_e": {"Ba": 1.35, "P": -1.94, "S": -1.48}, "charges_of_unlike_sites_e": {"Ba1": 1.18, "Ba2": 1.42, "Ba3": 1.27, "Ba4": 1.44}, "mean_basin_volumes_Å3": {"Ba": 30.0, "P": 47.1, "S": 36.9}, "electrons_outside_the_atoms_per_formula_unit": 0.11}, "structure": {"cell": {"a": 4.517, "b": 14.826, "c": 26.542}, "sites": [["Ba", "4c", 0, 0.4521, 0.25], ["Ba", "8f", 0, 0.0882, 0.6088], ["Ba", "8f", 0, 0.1861, 0.1799], ["Ba", "8f", 0, 0.3632, 0.5359], ["P", "4c", 0, 0.7945, 0.25], ["S", "4a", 0, 0, 0], ["S", "8f", 0, 0.2742, 0.0736], ["S", "8f", 0, 0.4546, 0.6433]], "relaxed_in": "r²SCAN+rVV10", "starting_structure": "a calculated one from the Alexandria database"}, "ground_state": {"method": "r²SCAN+rVV10", "program": "our DFT code", "energy_above_hull_meV_per_atom": 39, "magnetic_order": "ferromagnetic", "kind_of_order_is_decided_in_this_method": false}, "notes_on_the_results": {"notes": ["The density has maxima away from the nuclei, whose 0.11 electrons per formula unit belong to no atom.", "The remaining notes are on the crystal's structure and ground state.", "The magnetic order is undecided, since a rougher run with opposed spins, which are slight within the atomic spheres, ended near or below parallel spins and wasn't followed up.", "The ground state's Fermi level lies about 0.3 eV above a gap of about 1.0 eV, with 2 electrons between them for every 26 atoms."]}, "run_times": {"this_property": ["Our DFT code, r²SCAN+rVV10 single point with Bader charges (26 atoms, 96 k-points, spin-polarised): 2.3 min on 16 vCPUs (AMD EPYC)."]}}